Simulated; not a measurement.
{"formula": "Dy2TmN3", "space_group": "P-3m1", "property": "effective masses", "method": {"name": "r²SCAN without spin–orbit coupling or phonons, as the bare bands' conductivity masses, averaged over each edge's carriers at 300 K", "program": "Our DFT code and BoltzTraP2 26.3.1"}, "notes": ["A carrier's mass is the harmonic mean over directions.", "The distance to the next band is the least at one k-point, among the states within 0.1 eV of the edge.", "Real 4f levels, which are left out, can lie within the gap, and then take the place of a band edge.", "The remaining notes are on the crystal's structure and ground state.", "Dy and Tm are calculated as trivalent, with their 4f electrons held in the core, so those moments and levels are left out. Their PAW files are pslibrary's, regenerated with an added f projector that was set by agreement with VASP.", "Tm's empty 4f level may really lie below the conduction band, and narrow the gap."], "caution": "Some of these results are doubtful; see the notes after them.", "structure": {"cell": {"a": 3.432, "c": 8.406}, "sites": [["Dy", "2d", "1/3", "2/3", 0.3315], ["Tm", "1a", 0, 0, 0], ["N", "1b", 0, 0, 0.5], ["N", "2d", "1/3", "2/3", 0.8372]], "relaxed_in": "r²SCAN", "starting_structure": "a calculated one from the Open Quantum Materials Database"}, "values": {"electron_mass_mₑ": 0.19, "electron_density_of_states_mass_mₑ": 0.56, "effective_density_of_conduction_states_at_300_K_per_cm3": 1.1e+19, "conduction_bottom_at": "M", "distance_to_the_next_conduction_band_eV": 3.53, "hole_mass_mₑ": 0.47, "hole_masses_by_direction_mₑ": {"in the ab plane": 0.46, "along c": 0.49}, "hole_density_of_states_mass_mₑ": 1.1, "effective_density_of_valence_states_at_300_K_per_cm3": 2.9e+19, "valence_top_at": "Γ", "distance_to_the_next_valence_band_eV": 0.0}, "ground_state": {"method": "r²SCAN", "program": "our DFT code", "energy_above_hull_meV_per_atom": 5, "magnetic_order_without_4f_moments": "none"}, "notes_on_the_results": {"notes": ["Three bands meet at the valence top, to within 5 meV.", "The gap of these bands, 0.40 eV, is well under HSE06's, 0.89, so a light band's mass is probably too light.", "The remaining notes are on the crystal's structure and ground state.", "In r²SCAN, a gap as narrow as this crystal's is often half the real one, or less."], "on_the_method": {"known_error": "These bands' gap is far from HSE06's, which our tests don't cover, and a light band's mass can then be off by a factor of two or more."}}, "run_times": {"this_property": ["Our DFT code, r²SCAN single point with band energies, 6 runs (6 atoms, 243 k-points): from 8 s (bands at 69 k-points) to 16 s (bands at 320 k-points) on 4 vCPUs (Intel Xeon), summing to 73 s.", "BoltzTraP2, band interpolation and Boltzmann transport (6 atoms, 4 bands, 743 irreducible k-points): 39 s on 4 vCPUs (AMD EPYC).", "Together these used 7.5 vCPU-minutes."]}}